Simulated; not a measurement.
{"formula": "CoSbS", "space_group": "Pbca", "property": "large polarons", "method": {"name": "r²SCAN, by Fröhlich's model and Feynman's solution of it, from the band masses, the Born charges and the vibrations at Γ", "program": "dft", "known_error": "In our tests on six simple semiconductors and halides, the electrons' coupling lay within 20% of the value that follows from measurements in five (listed by Devreese, arXiv:cond-mat/0004497) and was half of it in CuCl (whose measured phonon we took from memory), and holes, edges of d or f bands and compounds of Pb, Bi or Po weren't tested."}, "notes": ["Spin–orbit coupling is left out. Where an edge is made of the levels of Sb, other than s levels, it can change that carrier's mass severalfold, and the other values change with the mass.", "Masses are in electron masses, at the polar phonons' energy from each band edge, and α is the Fröhlich coupling. The model leaves out short-range forces, which can trap a carrier whatever its α.", "Here k is in the reciprocal vectors of the cell that is given."], "caution": "Some of these results are doubtful; see the notes after them.", "values": {"electron_frohlich_coupling": 0.142, "electron_polaron_binding_meV": 4.4, "electron_polaron_mass_m_e": 0.62, "hole_frohlich_coupling": 0.133, "hole_polaron_binding_meV": 4.1, "hole_polaron_mass_m_e": 0.55, "mean_longitudinal_polar_phonon_meV": 31}, "structure": {"cell": {"a": 5.845, "b": 5.924, "c": 11.669}, "sites": [["Co", "8c", 0.0152, 0.1801, 0.1401], ["Sb", "8c", 0.1297, 0.1916, 0.9305], ["S", "8c", 0.1254, 0.5563, 0.1859]], "relaxed_in": "r²SCAN", "starting_structure": "a calculated one from the Materials Project"}, "ground_state": {"method": "r²SCAN", "program": "dft", "energy_above_hull_meV_per_atom": 50, "magnetic_order": "none"}, "notes_on_the_results": {"notes": ["ε∞ is 21.85 and ε₀ is 26.9, and 1/ε∞ − 1/ε₀, as a mean over directions, is 0.00863. The longitudinal polar modes that screen most lie between 25 and 41 meV.", "Electrons, at a point near k = (0.29, 0, 0): the conductivity mass is 0.60, and α uses ⟨√m⟩² = 0.60. Summed over the polar modes, α is 0.14, and with a mean phonon of 31 meV the length √(ħ/2mω) is 14.4 Å. The polaron is bound by 4.4 meV, and its mass is 0.62. Another valley at Γ, 0.05 eV further from the gap, is left out.", "Holes, at a point near k = (0, 0.24, 0.33): the conductivity mass is 0.54, and α uses ⟨√m⟩² = 0.52. Summed over the polar modes, α is 0.13, and with a mean phonon of 31 meV the length √(ħ/2mω) is 15.4 Å. The polaron is bound by 4.1 meV, and its mass is 0.55. By direction and band, the masses run from about 0.26 to 0.89 or more, so one mass stands for them only roughly. At 0.27 Å⁻¹ from this edge the band is still within 0.05 eV of it, where even the heaviest fitted mass would put it 0.31 eV away. So the band is flatter along that way than the model takes it to be, or has another valley there, and these carriers' values are rough.", "Each band within 0.12 eV of an edge is calculated out to 0.4 Å⁻¹ from it, and interpolated smoothly between the calculated directions. The conductivity mass is from the carriers' mean squared speed in those bands, by Boltzmann's weights. Their kT is set to two fifths of the phonons' energy, so that a parabolic band's current would be carried at that energy.", "For the coupling and the range of masses, a band is taken as a parabola in each direction, which understates α and the polaron's mass where it flattens further out. Where it doesn't reach the phonons' energy, the parabola is fitted where it comes nearest to that, and is rough. In the coupling, a split-off band counts by its Boltzmann factor at 300 K, or is left out if it's over 0.04 eV away and flat in some direction. A polaron's mass is the conductivity mass times the factor that Feynman's whole solution gives for the ellipsoid that best fits its band.", "With so narrow a calculated gap, ε∞ and a light band's mass can be far off, and the polarons' values with them.", "The remaining notes are on the crystal's structure and ground state.", "The crystal lies 50 meV per atom above another structure of this formula, a measured one (COD 9004094) in space group Pbca too but with its atoms arranged differently.", "In r²SCAN, a gap as narrow as this crystal's is often half the real one, or less."]}, "run_times": {"this_property": ["r²SCAN DFPT Γ-point phonons, permittivity and Born charges with their ground state (24 atoms, 100 k-points, further k-points of its own for the field's response): 8.1 min on 16 vCPUs (Intel Xeon).", "r²SCAN single point with band energies, 3 runs (24 atoms, 64 k-points): from 12 s (bands at 14 k-points) to 51 s (bands at 204 k-points) on 16 vCPUs, summing to 83 s.", "r²SCAN single point with band energies, 7 runs (24 atoms, 64 k-points): from 16 s (bands at 1 k-point) to 22 s (bands at 7 k-points) on 4 vCPUs (AMD EPYC), summing to 2.1 min.", "Together these used 2.7 vCPU-hours."]}}